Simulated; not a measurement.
{"subject": "Diffusion of one Ge adatom on Re(0001)", "series": ["Adatoms on Re(0001), in which the adatom changes", "Ge adatoms on metals' close-packed faces, in which the substrate's metal changes"], "substrate": "The cell has Re₆₄ and one adatom, in 11.01 × 11.01 Å at 60°, and is 22.2 Å high. It was cut from the hcp crystal (a = 2.752 Å in r²SCAN+rVV10, and r²SCAN+rVV10's c/a of 1.618), with close-packed rows along x, and its lowest 32 atoms are held. The clean slab was relaxed in each semilocal method, also from one random shake, which found nothing lower by over 0.02 eV. No other reconstruction was tried, whatever the real face does.", "method": {"r²SCAN+rVV10": "Plane-wave PAW in the DFT code, with a cutoff of 450 eV (the middle of a smooth one), 3 × 3 k-points centred on Γ, Gaussian smearing of 0.15 eV extrapolated to zero, and a dipole correction. Sites and saddles were run without spin, unless a test of each found a lower magnetic state. Each site and saddle is converged to 0.03 eV/Å on DFT's own forces, and each saddle's DFT curvature along its path is negative or nearly zero, unless a doubt says otherwise. Forces had an SCF tolerance of 1e-6 eV an atom, which is looser than the default. Each energy had the default, and the program's search for lower electronic states.", "PBEsol": "Converged in the same way at its own lattice constant (-0.0%), with a cutoff of 420 eV. Its points began at r²SCAN+rVV10's, and it had no search of its own for other sites or paths.", "RPBE": "Converged in the same way at its own lattice constant (+1.2%), with a cutoff of 420 eV. Its points began at r²SCAN+rVV10's, and it had no search of its own for other sites or paths.", "search": "The learned potential PET-MAD-S v1.6.0, corrected to this case's 12 r²SCAN+rVV10 points, proposed the structures. From 6 unlike places it found 2 sites and traced 2 paths between sites, and 4 exchanges with one surface atom, of which DFT followed the lowest if it came within about 0.6 eV of the hops. Every energy here is DFT's, but which sites a saddle joins, and the stability of each point in other directions, rest on that corrected potential. An exchange that DFT didn't follow can still end far below the adatom's lowest site.", "left_out": "The energies have no zero-point or thermal part, and no spin–orbit coupling. The cell is neutral, and the surface has no defects but those named."}, "known_errors": ["Against 87 measured barriers on flat faces, mostly of metals, r²SCAN+rVV10's median error is 26% (0.08 eV), more often too high than too low, which misses our mark of 20%. Between cases that share an adatom or a substrate and differ by over 0.1 eV, it has the right order in 169 of 186 pairs, with a mean error of 47% of the mean difference. The measurements have errors too, and those of different laboratories sometimes differ severalfold. On the 67 that all three have, the median errors are 25% in r²SCAN+rVV10, 26% in PBEsol and 19% in RPBE.", "Against 26 measured adsorption energies of metal atoms, nearly all on metals, r²SCAN+rVV10's median error is 26% (0.53 eV; always guessing the measured median gives 15%), and it binds too strongly in 21. That misses our mark of 10%.", "A harder search from other starts, begun on another potential, was made for 24 random cases of this sort. It changed none of 31 barriers by over 0.03 eV, and 2 more had a value in only one of the searches. Rearranged structures are only met by chance, and it met one over 0.1 eV below the usual search's lowest in 1 of those cases. In one its lowest site was 1.6 eV (20%) higher.", "In 15 random cases on flat metals, two more layers with a finer k-mesh and more vacuum changed barriers by a mean of 0.01 eV (2% of their mean size) and at most 0.03 eV, and adsorption energies by a mean of 0.04 eV (1% or less of their mean size) and at most 0.14 eV. In 1 case the larger cell gave no barrier. In one more the two cells' lowest sites were unlike structures, 2.8 eV apart.", "In 11 random cases on flat metals, a wider cell changed barriers by a mean of 0.01 eV (3% of their mean size) and at most 0.07 eV, and adsorption energies by a mean of 0.04 eV (1% of their mean size) and at most 0.11 eV. In one more the two cells' lowest sites were unlike structures, 1.1 eV apart."], "meanings": "An adsorption energy is from the clean slab and the free atom, and is negative where the atom binds. A barrier for hopping is the highest saddle on the lowest route that was found from the adatom's lowest site to a copy of it, less that site's energy. A structure counts as rearranged, and not as a site, if an atom of the slab has left its place, or if the adatom lies over 2 Å below where it would touch the slab from above (by covalent radii).", "energies_eV": {"barrier for hopping, in the easiest direction": {"r²SCAN+rVV10": 0.198, "PBEsol": 0.168, "RPBE": 0.157}, "adsorption energy": {"r²SCAN+rVV10": -4.898, "PBEsol": -4.99, "RPBE": -4.083}}, "agreement_between_methods": ["The barrier for hopping spans 0.041 eV among these 3 methods, or 24% of their mean size.", "The adsorption energy spans 0.907 eV among these 3 methods, or 19% of their mean size.", "They agree on the sign of each energy that more than one of them gives."], "rates_per_second": {"about": "At 25, 100, 250 and 400 °C, for crossing one copy of that saddle from the site that its barrier counts from, by transition-state theory with no tunnelling or recrossing. Every method takes r²SCAN+rVV10's prefactors, which treat the adatom alone, on a held slab, as a quantum harmonic oscillator. The prefactors haven't been checked against measurements, and an error of 0.1 eV in a barrier changes a rate 49-fold at 25 °C and 5.6-fold at 400 °C.", "hopping, in the easiest direction": {"prefactor": "2.3e12, 2.3e12, 2.3e12, 2.3e12 (from vibrations of 2.9, 2.9 and 6.1 THz at the site, and 3.8 and 6.1 THz across the saddle)", "note": "The barrier is under 3 kT from 400 °C in PBEsol and RPBE. The motion is then no longer by separate hops, and the rate is only a scale.", "r²SCAN+rVV10": "1.0e9, 4.8e9, 2.8e10, 7.5e10", "PBEsol": "3.3e9, 1.2e10, 5.5e10, 1.3e11", "RPBE": "5.1e9, 1.7e10, 7.0e10, 1.5e11", "fastest_over_slowest": "4.9, 3.6, 2.5, 2"}}, "routes_in_r²SCAN+rVV10": {"barrier for hopping, in the easiest direction": "Routes of this height span the whole plane. On the corrected potential one of them has 2 moves, of 1.6 and 1.6 Å, and advances by (1.4, -2.4) Å."}, "sites_and_saddles_in_r²SCAN+rVV10": {"lowest site": {"place": "an fcc hollow (above no atom of the second layer)", "nearest_neighbours_A": "3 Re at 2.53", "height_over_the_clean_slab's_outermost_atom_A": 1.97, "most_displaced_atom_of_the_slab": "Re, by 0.11 Å", "adatom's_Bader_charge_e": -0.01, "adatom's_Hirshfeld_moment_muB": 0.0, "change_in_the_work_function_eV": -0.1, "atoms_around_the_adatom_A": "Ge 0.00 0.00 0.00; Re 1.45 0.83 -1.90; Re 0.00 -1.67 -1.89; Re -1.45 0.83 -1.90; Re 2.74 -1.58 -2.00; Re 0.00 3.17 -2.00; Re -2.74 -1.58 -2.00"}, "saddle of the hop": {"energy_over_the_lowest_site_eV": 0.198, "place": "0.3 Å from an hcp hollow (above an atom of the second layer)", "nearest_neighbours_A": "2 Re at 2.48, 1 Re at 2.71", "height_over_the_clean_slab's_outermost_atom_A": 1.98, "most_displaced_atom_of_the_slab": "Re, by 0.11 Å", "adatom's_Bader_charge_e": 0.0, "adatom's_Hirshfeld_moment_muB": 0.0, "change_in_the_work_function_eV": -0.06, "adatom's_rough_share_of_the_motion_along_the_path": 0.94, "atoms_around_the_adatom_A": "Ge 0.00 0.00 0.00; Re -1.19 -1.01 -1.92; Re 0.28 1.54 -1.92; Re 1.65 -0.95 -1.94; Re -2.50 1.44 -1.97; Re 0.24 -3.31 -1.99; Re 2.99 1.45 -1.99; Re 0.23 -0.13 -4.00"}, "other site 1": {"energy_over_the_lowest_site_eV": 0.187, "place": "an hcp hollow (above an atom of the second layer)", "nearest_neighbours_A": "3 Re at 2.53", "height_over_the_clean_slab's_outermost_atom_A": 1.97, "most_displaced_atom_of_the_slab": "Re, by 0.09 Å", "adatom's_Bader_charge_e": -0.01, "adatom's_Hirshfeld_moment_muB": 0.0, "change_in_the_work_function_eV": -0.06, "atoms_around_the_adatom_A": "Ge 0.00 0.00 0.00; Re 0.00 1.66 -1.91; Re -1.44 -0.83 -1.91; Re 1.44 -0.83 -1.91; Re -2.74 1.58 -1.97; Re 0.00 -3.17 -1.97; Re 2.75 1.58 -1.97; Re 0.00 0.00 -3.98"}}, "clean_surface": {"work_function_eV": {"r²SCAN+rVV10": 5.11, "PBEsol": 5.07, "RPBE": 4.8}, "top_layer's_d_band_centre_from_the_Fermi_level_eV": {"r²SCAN+rVV10": {"Re": -0.39}}}, "free_atom": {"moment_muB": {"r²SCAN+rVV10": 2.0, "PBEsol": 2.0, "RPBE": 2.0}}, "run_times": ["r²SCAN+rVV10 relaxation of a bulk metal in the DFT code (2 atoms): 15 s on 8 vCPUs (AMD EPYC).", "r²SCAN+rVV10 relaxation of a clean slab (64 atoms): 492 s on 16 vCPUs (AMD EPYC).", "search for sites and paths on the learned potential PET-MAD-S v1.6.0 (65 atoms): 116 s on 8 vCPUs (AMD EPYC).", "r²SCAN+rVV10 single points that steer the search in the DFT code, 2 runs (65 atoms): 14 to 18 s each on one H100.", "search for sites and paths on the learned potential PET-MAD-S v1.6.0, corrected to the DFT points so far, 3 runs (65 atoms): 89 to 201 s each on 8 vCPUs (AMD EPYC, Intel Xeon).", "r²SCAN+rVV10 points that settle a minimum, and its search for lower states, in the DFT code, 2 runs (65 atoms): 43 to 72 s each on one H100.", "r²SCAN+rVV10 points that settle a saddle, and its search for lower states, in the DFT code (65 atoms): 78 s on one H100.", "r²SCAN+rVV10 single point of a clean slab, with the search for lower states, in the DFT code (64 atoms): 367 s on 16 vCPUs (AMD EPYC).", "r²SCAN+rVV10 states of a free atom in the DFT code (1 atoms): 199 s on 8 vCPUs (Intel Xeon).", "r²SCAN+rVV10 single points for the adatom's vibrations in the DFT code, 2 runs (65 atoms): 21 to 26 s each on one H100.", "PBEsol relaxation of a bulk metal in the DFT code (2 atoms): 9 s on 8 vCPUs (AMD EPYC).", "PBEsol relaxation of a clean slab, 2 runs (64 atoms): 19 to 189 s each on 16 vCPUs (AMD EPYC).", "PBEsol single point of a clean slab, with the search for lower states, in the DFT code (64 atoms): 184 s on 16 vCPUs (AMD EPYC).", "PBEsol states of a free atom in the DFT code (1 atoms): 44 s on 8 vCPUs (Intel Xeon).", "PBEsol points that settle a minimum, and its search for lower states, in the DFT code, 2 runs (65 atoms): 25 to 29 s each on one H100.", "PBEsol points that settle a saddle, and its search for lower states, in the DFT code (65 atoms): 38 s on one H100.", "RPBE relaxation of a bulk metal in the DFT code (2 atoms): 8 s on 8 vCPUs (AMD EPYC).", "RPBE relaxation of a clean slab, 2 runs (64 atoms): 14 to 177 s each on 16 vCPUs (AMD EPYC).", "RPBE single point of a clean slab, with the search for lower states, in the DFT code (64 atoms): 188 s on 16 vCPUs (AMD EPYC).", "RPBE states of a free atom in the DFT code (1 atoms): 73 s on 8 vCPUs (AMD EPYC 9755).", "RPBE points that settle a minimum, and its search for lower states, in the DFT code, 2 runs (65 atoms): 31 to 32 s each on one H100.", "RPBE points that settle a saddle, and its search for lower states, in the DFT code (65 atoms): 64 s on one H100."]}